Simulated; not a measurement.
{"formula": "InGaTe", "space_group": "P3m1", "property": "plasma frequency and Fermi velocity", "method": {"name": "r²SCAN+rVV10", "program": "The DFT code and BoltzTraP2 26.3.1", "known_error": "In our tests on 28 metals, its plasma frequencies missed the measured ones by 13% in the median and were mostly too high, most of all in the magnets Fe and FeSn, at 1.7 and 2.6 times the measured."}, "notes": ["BoltzTraP2 interpolated the bands from 724 irreducible k-points. The sums over the Fermi surface are at 300 K, without spin–orbit coupling. The plasma frequency is Drude's, unscreened. All electrons are taken to have one mean free path λ, which isn't calculated. Correlations that make electrons heavier are left out."], "structure": {"cell": {"a": 4.194, "c": 5.274}, "sites": [["In", "1a", 0, 0, 0], ["Ga", "1b", "1/3", "2/3", 0.3225], ["Te", "1c", "2/3", "1/3", 0.625]], "relaxed_in": "r²SCAN+rVV10", "starting_structure": "a calculated one from the Alexandria database"}, "values": {"plasma_frequency_eV": 5.2, "rms_fermi_velocity_1e5_m_per_s": 9.75, "resistivity_times_mean_free_path_1e-16_ohm_m2": 18.8, "lowest_plasma_frequency_eV": 4.95, "highest_plasma_frequency_eV": 5.67, "resistivity_times_mean_free_path_along_best_axis_1e-16_ohm_m2": 16.4, "resistivity_times_mean_free_path_along_worst_axis_1e-16_ohm_m2": 20.3}, "ground_state": {"method": "r²SCAN+rVV10", "program": "dft", "energy_above_hull_meV_per_atom": 109, "magnetic_order": "none"}, "notes_on_the_results": {"notes": ["The plasma frequency is 4.95 eV in the ab plane and 5.67 along c, with a root mean square of 5.20. On their own k-mesh, these sums have 0.29 states per eV and atom at the Fermi level.", "The resistivity times λ is 20.3 × 10⁻¹⁶ Ω m² in the ab plane and 16.4 along c, with a harmonic mean of 18.8."]}, "run_times": {"this_property": ["r²SCAN+rVV10 single point with band energies, 4 runs (3 atoms, 800 k-points): from 14 s (bands at 101 k-points) to 20 s (bands at 320 k-points) on 4 vCPUs (AMD EPYC), summing to 71 s.", "r²SCAN+rVV10 single point with band energies (3 atoms, 800 k-points, bands at 724 k-points): 9 s on 16 vCPUs (AMD EPYC).", "BoltzTraP2, band interpolation and Boltzmann transport, 3 runs (3 atoms, 4 bands): from 10 s (101 irreducible k-points) to 11 s (724 irreducible k-points) on 4 vCPUs (AMD EPYC), summing to 31 s.", "Together these used 9.2 vCPU-minutes."]}}